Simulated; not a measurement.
{"formula": "La13Au2", "space_group": "P-1", "property": "magnetic ground state among collinear orders", "method": {"name": "r²SCAN", "program": "dft", "known_error": "On metals with no moment on V to Ni or in an f shell in our tests, it told rightly whether a magnet has a net moment or is an antiferromagnet in 4 of 7, gave moments to 7 of 18 that have no magnetic order, and made weak magnets' moments several times too large. Its competing phases and elements may have used any of our builds. Put on one zero, their energies agreed within 0.13 meV per atom in nine of ten, but about one magnetic run in fifty ended in another state."}, "notes": ["The moments are spins alone, and a site's is that within a sphere whose radius is about 0.4 of its atom's shortest bond.", "A label such as La2 counts that element's sites, in the structure's order.", "The values leave out spin–orbit coupling."], "caution": "Some of these results are doubtful; see the notes after them.", "structure": {"cell": {"a": 6.707, "b": 8.793, "c": 9.809, "alpha": 68.4, "beta": 77.91, "gamma": 81.22}, "sites": [["La", "1a", 0, 0, 0], ["La", "2i", 0.0488, 0.4275, 0.6967], ["La", "2i", 0.2163, 0.1732, 0.2371], ["La", "2i", 0.2531, 0.5976, 0.951], ["La", "2i", 0.2625, 0.9867, 0.6397], ["La", "2i", 0.4764, 0.3615, 0.4227], ["La", "2i", 0.4732, 0.7892, 0.1602], ["Au", "2i", 0.1264, 0.7793, 0.4446]], "relaxed_in": "r²SCAN", "starting_structure": "a calculated one from the Alexandria database"}, "values": {"magnetic_order": "antiferromagnetic", "kind_of_order_is_decided_in_this_method": true, "net_moment_μB_per_formula_unit": 0.0, "site_moments_μB": {"La2": [0.12, -0.12], "La3": [0.09, -0.09], "La6": [0.04, -0.04], "La7": [0.1, -0.1]}, "list_of_orders": [{"order": "the ground state's order", "energy_meV_per_magnetic_atom": -5.9}, {"order": "weak moments", "energy_meV_per_magnetic_atom": 0}, {"order": "no moments", "energy_meV_per_magnetic_atom": 6.6}]}, "ground_state": {"method": "r²SCAN", "program": "dft", "energy_above_hull_meV_per_atom": 36}, "notes_on_the_results": {"notes": ["By their coarse meshes of k-points, the list's energies can be several meV off.", "Spins are parallel out to 3.73 Å, and opposed in all of the La2–La2 pairs at 3.76 Å and in all of the La3–La7 pairs at 3.81 Å. The spins form (010) layers 1.2 to 3.1 Å apart, two up and two down. DFT often gives a metal weak moments that the real one lacks, so this one's may not be real.", "This is the lowest state found from ten collinear starts. The list's distances and energies, per magnetic atom, are from rougher runs with fewer k-points, on the structure relaxed from parallel spins. With the two compared states relaxed and with the full k-points, this state lies 9.0 meV per magnetic atom below the state with weak moments. The atoms that count as magnetic here are 46% of the La."]}}